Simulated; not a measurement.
{"formula": "NaScSi2O6", "space_group": "C2/c", "property": "quasiparticle band gap", "method": {"name": "G₀W₀ from r²SCAN, without phonons or spin–orbit coupling", "program": "dft", "known_error": "In our tests on 11 crystals to which it gave over 7 eV, G₀W₀ from r²SCAN missed the measured band gap by 0.45 eV on average and by up to 0.9, and was too wide in all five oxides and too narrow in three of four fluorides."}, "notes": ["Those differ slightly, which adds to the error of any difference between the runs, and can by itself fail a check.", "Excitons absorb light below this gap: by some tens of meV in a covalent semiconductor, by up to several tenths of an eV in an oxide, and by 1 to 4 eV where molecular ions or separate groups, such as NO₂⁻ or VO₄³⁻, hold them.", "The DFT code gives the quasiparticle levels, and our own scripts extrapolate them in plane waves and k-points and interpolate them onto a denser mesh of k-points.", "Coordinates of k are in the reciprocal axes of the conventional cell."], "structure": {"cell": {"a": 9.862, "b": 9.043, "c": 5.357, "beta": 107.41}, "sites": [["Na", "4e", 0, 0.1985, 0.25], ["Sc", "4e", 0, 0.6041, 0.25], ["Si", "8f", 0.2088, 0.0872, 0.7541], ["O", "8f", 0.1186, 0.4206, 0.1467], ["O", "8f", 0.1403, 0.2482, 0.6918], ["O", "8f", 0.1496, 0.0068, 0.9777]], "relaxed_in": "r²SCAN", "starting_structure": "a measured one from the Crystallography Open Database"}, "values": {"band_gap_eV": 8.7, "gap_type": "direct", "valence_top_at": "Γ", "conduction_bottom_at": "Γ", "least_direct_gap_eV": 8.7, "numerical_error_eV": 0.09, "quasiparticle_weight_at_valence_top": 0.79, "quasiparticle_weight_at_conduction_bottom": 0.85, "gap_between_the_same_states_in_r²SCAN_eV": 6.25, "gap_between_the_same_states_with_bare_exchange_eV": 16.2}, "ground_state": {"method": "r²SCAN", "program": "dft", "energy_above_hull_meV_per_atom": 0, "band_gap_eV": 5.64, "magnetic_order": "none"}, "notes_on_the_results": {"notes": ["In r²SCAN the conduction-band bottom lies elsewhere, at a point near k = (0.12, 0, −0.45). G₀W₀ puts the band there 0.12 eV above its own bottom.", "G₀W₀ changes the order of the bands at the bottom's k-point: another state there starts 0.35 eV lower in r²SCAN, but G₀W₀ lifts it further.", "On 32 k-points, with the screening and the empty bands cut off at 100 eV, G₀W₀'s gap is an unconverged 8.14 eV. Extrapolating the mesh, from 16 and 32 points, changes that by −0.01 eV. Extrapolating the basis, by runs with harder PAW files and cutoffs of up to 260 eV on a coarser mesh, and by a remainder that is fitted to higher cutoffs in small cells, changes it by +0.57 eV. The numerical error is about ±0.09 eV, mostly from the basis.", "Leaving out phonons usually makes so wide a gap wider than the real one, but G₀W₀ itself can fall short here, and the two errors then partly cancel: against measured gaps with the phonons' narrowing removed, G₀W₀ from r²SCAN was 0.3 eV too narrow in MgO and 0.9 in LiF."]}, "run_times": {"this_property": ["G₀W₀@r²SCAN quasiparticle energies with their ground state, 2 runs (20 atoms, 582 bands, 100 eV screening cutoff): 6 s (2 k-points) and 26 s (16 k-points) on 4 vCPUs (AMD EPYC).", "G₀W₀@r²SCAN quasiparticle energies with their ground state (20 atoms, 32 k-points, 582 bands, 100 eV screening cutoff): 31 s on 16 vCPUs (AMD EPYC).", "G₀W₀@r²SCAN quasiparticle energies with their ground state, 2 runs (20 atoms, 2 k-points): 45 s (621 bands, 105 eV screening cutoff) and 1.8 min (1,161 bands, 165 eV screening cutoff) on 4 vCPUs (AMD EPYC).", "G₀W₀@r²SCAN quasiparticle energies with their ground state (20 atoms, 2 k-points, 2,234 bands, 260 eV screening cutoff): 2.6 min on 16 vCPUs (AMD EPYC).", "r²SCAN single point with band energies (20 atoms, 45 k-points, bands at 11 k-points): 13 s on 4 vCPUs (Intel Xeon Platinum 8488C).", "Together these used 64 vCPU-minutes."]}}